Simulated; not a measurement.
{"formula": "BaInN", "space_group": "C2/m", "property": "band gap", "method": {"name": "HSE06, without phonons or spin–orbit coupling", "program": "dft", "known_error": "In our tests HSE06 left no gap in two magnets that are measured to have one of about 1 eV or more."}, "notes": ["The calculation keeps the crystal's symmetry, so it could miss a gap that needs orbitals or charges to order, or atoms to pair."], "caution": "The crystal's structure or ground state is in some doubt; see the notes after the results.", "structure": {"cell": {"a": 8.348, "b": 4.661, "c": 8.528, "beta": 106.39}, "sites": [["Ba", "4i", 0.0906, 0, 0.3167], ["In", "4i", 0.3316, 0, 0.9843], ["N", "4i", 0.4243, 0, 0.4694]], "relaxed_in": "r²SCAN+rVV10", "starting_structure": "a calculated one from the Alexandria database"}, "values": {"band_gap_eV": 0.0, "sizes_of_the_largest_moments_within_atomic_spheres_μB": {"N": 0.2}}, "ground_state": {"method": "r²SCAN+rVV10", "program": "dft", "energy_above_hull_meV_per_atom": 82, "band_gap_eV": 0.0, "magnetic_order": "antiferromagnetic"}, "notes_on_the_results": {"notes": ["The remaining notes are on the crystal's structure and ground state.", "Only some starts reach its moments, and DFT often gives such a metal moments that the real one lacks, so this one's may not be real."]}, "run_times": {"this_property": ["HSE06 single point with band energies (12 atoms, 64 k-points, bands at 10 k-points, spin-polarised): 73 s on 16 vCPUs (AMD EPYC)."]}}